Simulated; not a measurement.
{"material": "amorphous SiO₂/largely crystalline HfO₂ with an oxide layer of 75% Ga and 25% Ti", "family": "dipole layers between amorphous silica and largely crystalline hafnia", "design": {"dopant": "Ga", "codopant": "Ti", "share": 25}, "added_cations_1e14_per_cm2": {"Ga": 5.44, "Ti": 1.81}, "method": "Learned potentials made this structure. NEP89 quenched the two films, and PET-MAD relaxed them, and then, with every mass set to 25 u, melted the middle of the stack at 5000 K, held it at 3200 K for 4.5 ps, cooled it to 1400 K in 9 ps and then to 100 K, and relaxed it. r²SCAN at 500 eV (PAW, Γ point, dipole correction) then relaxed it for up to 12 steps, towards 0.12 eV/Å. Atoms tagged 0 stayed where the potentials put them, and those tagged 2 moved as one body. The undoped stacks' and crystalline oxides' values were calculated beforehand in the DFT code, with the same PAW files. A threshold shift is the vacuum step of a blank, which is the same stack with a layer of HfO₂, less this stack's.", "check_against_measurements": "This method missed its check: for six elements, differences between mean shifts were 0.32 V off, where 0.25 was allowed and predicting no change gives 0.44. That supports a large change's direction, and not its size. The other quantities are unchecked. No measured shift was compared for Ga. Measured with Ti alone, in other stacks: about +0.25 V for 1 nm of its oxide (Maeng et al., Applied Physics Letters 96, 082905, 2010).", "limits": "There is no silicon channel, gate metal or fixed charge, and the layer was put at the interface by hand. The potentials have no explicit long-range electrostatics. PET-MAD's energies favour large dipoles more than r²SCAN's do, so it probably exaggerates differences between layers. The slab's free faces can set its gap. The melt's height is fixed by an assumed volume for each oxide, which the added thickness mostly repeats.", "note": "This is one small glass. Its step scatters from glass to glass by 0.6 to 1.2 V, depending on the layer, so only the mean of many is a prediction. A state's shares are as the DFT code divides it among the atoms, and another division would give other shares.", "zero_of_the_shifts": "The blank only adds HfO₂ to HfO₂, which should shift nothing, yet its vacuum step lies 0.26 ± 0.05 V from that of the stack with no layer, for an unknown cause. So the zero of these shifts is unsure by about that much, and those from the blank were mostly more negative than the measured ones.", "threshold_shift_of_all_cells_V": {"mean": 0.077, "standard_error": 0.066, "cells": 128, "mean_from_the_stack_with_no_layer": 0.342}, "r2SCAN": {"vacuum_step_hafnia_less_silica_eV": -0.562, "slab_gap_eV": 3.438, "highest_filled_state_shares": {"O": 0.95, "Si": 0.0, "Hf": 0.04, "Ga": 0.0, "Ti": 0.0}, "lowest_empty_state_shares": {"O": 0.19, "Si": 0.0, "Hf": 0.02, "Ga": 0.01, "Ti": 0.77}, "threshold_shift_V": -0.389, "largest_force_left_eV_per_angstrom": 0.101, "dopants": {"Ga": {"effective_coordination_number": 3.67, "oxygen_bond_angstrom": 1.836, "share_of_its_oxygens_on_Si": 0.52, "share_of_its_oxygens_on_Hf": 0.57}, "Ti": {"effective_coordination_number": 4.17, "oxygen_bond_angstrom": 1.87, "share_of_its_oxygens_on_Si": 0.0, "share_of_its_oxygens_on_Hf": 0.89}}, "Si_O_Si_bridges": 39, "oxygens_on_one_Si": 17, "O_O_bonds": 0}, "structure_from_the_learned_potentials": {"cell_angstrom": [10.5, 10.5, 29.0], "elements": "O O O O Si O O Si O O O Si O O Si O O Si O O O O O O O O O O Si O Si O Si O O Si O Si O O O O Si O Si O O Si O O Si Si Si O O Si O O O O O Si Si O Si Si O Si Si Si O O O O O O O O O O Hf Hf Hf Hf Hf O Hf O O Hf Hf O O O O O O O O Hf O O O Hf Hf O Hf O O Hf Hf O Hf O O Hf O O O O O O Hf O O Hf Hf Hf O O Hf Hf Hf O Hf O O O O O O O O O O O O O O O O O Ga Ti O Ga Ga O O O O Ga Ti Ga Ga", "tags": "010000101011000010001100101101100111011101101010101010001111111000110110212121212221211122121222221122121221111222212111122112112111222211111221111111111111111111111", "positions_angstrom": [[1.927, 1.31, 7.763], [9.019, 8.324, 15.259], [3.949, 4.829, 5.992], [0.362, 1.265, 5.642], [1.901, 1.433, 6.13], [4.692, 8.739, 5.508], [7.103, 5.074, 12.965], [2.369, 4.428, 6.122], [9.006, 5.792, 11.454], [0.579, 6.617, 7.565], [5.262, 8.668, 12.285], [5.681, 4.981, 12.071], [9.398, 4.539, 7.343], [5.057, 4.369, 8.192], [8.849, 8.543, 6.187], [2.846, 0.21, 5.615], [0.74, 1.646, 12.144], [0.757, 1.27, 8.879], [10.086, 7.746, 5.466], [2.122, 8.178, 5.986], [7.237, 6.14, 15.318], [1.048, 6.484, 11.78], [7.41, 8.107, 5.554], [7.438, 3.297, 8.568], [5.155, 2.403, 9.801], [5.612, 6.641, 6.801], [5.172, 7.89, 9.653], [4.569, 6.193, 11.755], [5.364, 5.053, 6.761], [0.166, 5.18, 9.661], [3.794, 4.224, 14.452], [6.166, 9.104, 7.626], [8.04, 3.655, 7.091], [2.808, 5.395, 13.991], [10.001, 7.76, 10.063], [8.941, 8.682, 9.285], [9.86, 1.13, 8.075], [8.796, 9.725, 14.495], [3.018, 1.256, 10.917], [0.943, 2.564, 9.809], [2.357, 2.89, 5.568], [0.9, 10.374, 9.74], [8.806, 5.141, 12.896], [6.804, 4.389, 6.28], [10.35, 6.335, 10.74], [1.598, 4.3, 7.577], [9.392, 6.113, 14.034], [5.981, 8.136, 6.318], [9.41, 5.79, 19.817], [1.528, 5.65, 5.367], [4.689, 1.183, 10.714], [9.491, 1.085, 6.487], [6.008, 3.642, 9.282], [8.904, 10.156, 6.036], [3.611, 9.394, 7.814], [0.962, 7.053, 6.048], [4.946, 3.995, 13.185], [9.803, 10.078, 13.268], [8.022, 9.677, 9.959], [5.04, 0.271, 14.926], [6.217, 4.52, 10.638], [8.789, 6.721, 15.426], [4.534, 7.827, 11.158], [8.875, 8.168, 7.761], [4.966, 9.235, 8.704], [0.256, 5.11, 8.081], [2.993, 8.206, 10.868], [0.733, 0.376, 13.176], [3.306, 9.262, 6.214], [1.797, 2.4, 11.178], [4.894, 10.414, 9.767], [8.444, 2.309, 6.267], [2.467, 6.684, 23.571], [2.371, 0.109, 19.979], [2.463, 1.435, 23.574], [6.134, 0.365, 19.997], [5.965, 9.124, 23.63], [9.373, 0.51, 20.025], [4.212, 1.474, 21.62], [7.743, 3.917, 18.403], [9.466, 5.313, 22.1], [4.215, 2.728, 23.204], [0.716, 7.976, 23.201], [9.533, 2.413, 14.792], [7.714, 7.977, 23.201], [8.53, 3.838, 15.836], [6.763, 3.893, 14.886], [0.301, 2.968, 16.358], [7.714, 1.477, 21.619], [0.715, 2.726, 23.202], [0.576, 1.517, 19.587], [2.466, 9.125, 23.633], [4.597, 7.804, 15.078], [0.717, 4.198, 21.813], [0.711, 1.476, 21.618], [2.465, 3.876, 23.631], [9.464, 6.681, 23.572], [7.712, 6.727, 21.617], [6.113, 5.594, 19.953], [4.068, 1.483, 19.428], [5.963, 6.684, 23.572], [9.465, 3.872, 23.625], [3.487, 7.988, 17.822], [2.467, 0.063, 22.105], [9.61, 4.311, 17.589], [5.965, 1.435, 23.574], [5.965, 5.313, 22.101], [5.529, 8.343, 19.559], [0.946, 5.018, 18.233], [7.784, 1.964, 19.498], [5.798, 4.176, 17.973], [7.715, 9.45, 21.814], [5.965, 0.064, 22.104], [9.466, 9.121, 23.625], [5.966, 3.875, 23.628], [2.172, 9.532, 18.238], [4.213, 6.725, 21.615], [4.12, 0.015, 18.096], [3.108, 2.876, 14.912], [5.659, 2.759, 19.372], [6.072, 2.751, 16.431], [4.215, 4.198, 21.814], [4.215, 7.975, 23.202], [8.038, 8.293, 18.953], [9.43, 6.173, 16.782], [7.715, 2.728, 23.202], [2.018, 1.687, 16.217], [6.83, 0.82, 15.955], [4.215, 9.448, 21.815], [2.461, 5.892, 20.024], [4.333, 9.351, 16.22], [4.381, 6.755, 19.272], [9.467, 0.063, 22.102], [0.719, 9.449, 21.815], [2.465, 5.313, 22.101], [7.714, 4.2, 21.813], [5.919, 6.305, 17.681], [9.386, 3.671, 13.191], [1.875, 9.869, 12.74], [0.978, 0.692, 17.816], [0.783, 1.214, 14.566], [9.465, 1.431, 23.574], [0.714, 6.724, 21.617], [2.325, 2.749, 19.941], [9.763, 2.892, 19.136], [2.463, 10.123, 16.174], [3.971, 4.958, 18.293], [3.189, 2.508, 17.654], [2.469, 3.769, 11.608], [7.427, 2.13, 14.322], [4.919, 4.832, 15.534], [5.406, 1.08, 12.12], [2.462, 4.054, 18.661], [0.717, 6.472, 19.562], [8.909, 0.495, 15.559], [2.375, 5.443, 12.271], [5.573, 6.636, 15.944], [6.287, 9.454, 16.87], [7.527, 0.9, 17.887], [0.901, 8.076, 18.886], [7.248, 9.857, 14.102], [7.684, 6.678, 19.694], [6.679, 9.456, 18.758], [2.094, 9.749, 10.939], [5.658, 10.158, 13.218]]}, "structure_after_r2SCAN": {"cell_angstrom": [10.5, 10.5, 29.0], "elements": "O O O O Si O O Si O O O Si O O Si O O Si O O O O O O O O O O Si O Si O Si O O Si O Si O O O O Si O Si O O Si O O Si Si Si O O Si O O O O O Si Si O Si Si O Si Si Si O O O O O O O O O O Hf Hf Hf Hf Hf O Hf O O Hf Hf O O O O O O O O Hf O O O Hf Hf O Hf O O Hf Hf O Hf O O Hf O O O O O O Hf O O Hf Hf Hf O O Hf Hf Hf O Hf O O O O O O O O O O O O O O O O O Ga Ti O Ga Ga O O O O Ga Ti Ga Ga", "tags": "010000101011000010001100101101100111011101101010101010001111111000110110212121212221211122121222221122121221111222212111122112112111222211111221111111111111111111111", "positions_angstrom": [[1.927, 1.31, 7.763], [8.875, 8.826, 15.192], [3.949, 4.829, 5.992], [0.362, 1.265, 5.642], [1.901, 1.433, 6.13], [4.692, 8.739, 5.508], [7.02, 5.385, 12.954], [2.369, 4.428, 6.122], [8.993, 6.017, 11.48], [0.579, 6.617, 7.565], [5.367, 8.791, 12.399], [5.627, 5.152, 12.078], [9.398, 4.539, 7.343], [5.057, 4.369, 8.192], [8.849, 8.543, 6.187], [2.846, 0.21, 5.615], [0.795, 2.078, 12.174], [0.757, 1.27, 8.879], [10.086, 7.746, 5.466], [2.122, 8.178, 5.986], [6.968, 6.724, 15.275], [1.093, 6.636, 11.619], [7.41, 8.107, 5.554], [7.438, 3.297, 8.568], [5.185, 2.428, 9.815], [5.612, 6.641, 6.801], [5.104, 7.958, 9.729], [4.509, 6.359, 11.738], [5.364, 5.053, 6.761], [0.066, 5.23, 9.651], [3.635, 4.652, 14.483], [6.166, 9.104, 7.626], [8.04, 3.655, 7.091], [2.656, 5.72, 13.834], [9.985, 7.873, 10.022], [8.886, 8.743, 9.264], [9.86, 1.13, 8.075], [8.593, 10.287, 14.596], [2.975, 1.365, 10.879], [0.933, 2.627, 9.728], [2.357, 2.89, 5.568], [0.87, 10.447, 9.82], [8.721, 5.484, 12.954], [6.804, 4.389, 6.28], [10.328, 6.447, 10.688], [1.598, 4.3, 7.577], [9.173, 6.545, 14.069], [5.981, 8.136, 6.318], [9.014, 6.533, 19.985], [1.528, 5.65, 5.367], [4.649, 1.216, 10.691], [9.491, 1.085, 6.487], [6.014, 3.675, 9.304], [8.904, 10.156, 6.036], [3.611, 9.394, 7.814], [0.962, 7.053, 6.048], [4.866, 4.302, 13.294], [9.55, 10.782, 13.365], [7.951, 9.76, 9.877], [4.783, 0.75, 14.995], [6.145, 4.583, 10.669], [8.541, 7.248, 15.407], [4.536, 8.04, 11.269], [8.875, 8.168, 7.761], [4.966, 9.235, 8.704], [0.256, 5.11, 8.081], [3.015, 8.526, 11.118], [0.573, 0.907, 13.28], [3.306, 9.262, 6.214], [1.839, 2.616, 11.073], [4.883, 10.462, 9.729], [8.444, 2.309, 6.267], [2.053, 7.482, 23.716], [1.994, 0.824, 20.119], [2.049, 2.232, 23.718], [5.729, 1.115, 20.129], [5.551, 9.922, 23.774], [8.961, 1.25, 20.163], [3.798, 2.272, 21.764], [7.348, 4.622, 18.422], [9.052, 6.11, 22.244], [3.801, 3.525, 23.348], [0.302, 8.774, 23.346], [9.317, 2.902, 14.957], [7.3, 8.775, 23.346], [8.314, 4.414, 15.899], [6.547, 4.431, 14.988], [0.062, 3.564, 16.492], [7.3, 2.274, 21.763], [0.301, 3.524, 23.347], [0.186, 2.219, 19.716], [2.052, 9.922, 23.778], [4.342, 8.444, 15.145], [0.303, 4.996, 21.958], [0.297, 2.273, 21.762], [2.052, 4.673, 23.776], [9.05, 7.479, 23.716], [7.298, 7.524, 21.761], [5.717, 6.368, 20.082], [3.696, 2.192, 19.556], [5.549, 7.481, 23.716], [9.051, 4.67, 23.769], [3.116, 8.658, 17.926], [2.054, 0.86, 22.249], [9.269, 4.946, 17.667], [5.551, 2.232, 23.718], [5.551, 6.111, 22.245], [5.091, 9.076, 19.676], [0.55, 5.714, 18.382], [7.388, 2.676, 19.601], [5.386, 4.808, 18.0], [7.301, 10.247, 21.958], [5.551, 0.861, 22.248], [9.052, 9.919, 23.769], [5.552, 4.672, 23.773], [1.819, 10.222, 18.387], [3.799, 7.522, 21.759], [3.759, 0.71, 18.228], [2.948, 3.345, 15.031], [5.284, 3.486, 19.473], [5.771, 3.334, 16.48], [3.801, 4.995, 21.959], [3.801, 8.773, 23.346], [7.637, 9.016, 19.124], [9.095, 6.785, 16.83], [7.302, 3.525, 23.347], [1.765, 2.314, 16.365], [6.54, 1.365, 16.043], [3.801, 10.245, 21.959], [2.074, 6.637, 20.155], [3.998, 9.927, 16.378], [3.997, 7.44, 19.4], [9.053, 0.86, 22.246], [0.305, 10.247, 21.96], [2.052, 6.11, 22.246], [7.301, 4.997, 21.957], [5.559, 6.93, 17.714], [9.345, 4.053, 13.306], [1.607, 10.24, 12.92], [0.666, 1.378, 17.957], [0.605, 1.797, 14.647], [9.052, 2.228, 23.719], [0.3, 7.521, 21.762], [1.913, 3.451, 20.02], [9.366, 3.587, 19.243], [2.154, 10.754, 16.318], [3.588, 5.663, 18.419], [2.918, 3.228, 17.773], [2.607, 3.983, 11.351], [7.235, 2.663, 14.453], [4.671, 5.406, 15.553], [5.247, 1.131, 12.146], [2.078, 4.76, 18.761], [0.323, 7.193, 19.711], [8.674, 0.991, 15.732], [2.466, 5.637, 12.071], [5.317, 7.225, 15.955], [5.935, 10.08, 17.035], [7.153, 1.583, 17.998], [0.522, 8.791, 19.032], [7.028, 10.38, 14.278], [7.303, 7.393, 19.844], [6.276, 10.168, 18.924], [1.986, 9.984, 11.165], [5.419, 10.339, 13.403]]}, "run_times": ["melt and quench of 2 cells with the learned potential PET-MAD, 64 runs (165 atoms): 2,139 to 5,651 s each on 4 vCPUs (AMD EPYC, Intel Xeon).", "r²SCAN relaxation, 128 runs (165 atoms): 107 to 778 s each on 16 vCPUs (AMD EPYC, Intel Xeon).", "HSE06 single point, 4 runs (165 atoms): 545 to 797 s each on 16 vCPUs (AMD EPYC)."]}